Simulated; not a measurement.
{"formula": "ErNi4Au", "space_group": "F-43m", "property": "Bader charges", "method": {"name": "r²SCAN, with Bader's analysis of the density", "program": "our DFT code", "known_error": "In our tests on ten compounds of lanthanides with 4f in the core, our DFT code's charge on the lanthanide was 0.03 to 0.08 e higher than VASP's, and no other element's differed by more."}, "notes": ["A Bader charge is not an oxidation state: in a salt it's usually smaller, and in an alloy it also counts how the atoms share the space.", "Our own script averages the atoms' charges, and gives any maximum of the density on a bond between two like atoms of a non-metal or metalloid to those atoms.", "Electrons between the atoms, as in an electride, count as an atom's unless the density has a maximum there.", "The values leave out spin–orbit coupling.", "The remaining notes are on the crystal's structure and ground state.", "Er is calculated as trivalent, with its 4f electrons held in the core, so their moment and levels are left out. Its PAW file is pslibrary's, regenerated with an added f projector that was set by agreement with VASP.", "The ground state's values with spin–orbit coupling are our DFT code's without it, plus the changes that VASP finds in r²SCAN, since our DFT code can't add it with our PAW files that hold 4f electrons in the core."], "caution": "The crystal's structure or ground state is in some doubt; see the notes after the results.", "structure": {"cell": {"a": 6.881}, "sites": [["Er", "4a", 0, 0, 0], ["Ni", "16e", 0.6242, 0.6242, 0.6242], ["Au", "4c", 0.25, 0.25, 0.25]], "relaxed_in": "r²SCAN", "starting_structure": "a calculated one from the Materials Project"}, "values": {"mean_charges_e": {"Er": 1.61, "Ni": -0.23, "Au": -0.7}, "mean_basin_volumes_Å3": {"Er": 13.3, "Ni": 12.1, "Au": 19.6}}, "ground_state": {"method": "r²SCAN", "program": "our DFT code", "energy_above_hull_meV_per_atom": 12, "magnetic_order_without_4f_moments": "ferromagnetic"}, "notes_on_the_results": {"notes": ["The remaining notes are on the crystal's structure and ground state.", "DFT often gives a metal weak moments, outside its 4f shells, that the real one lacks, so this one's may not be real."]}, "run_times": {"this_property": ["Our DFT code, r²SCAN single point with Bader charges (6 atoms, 10×10×10 k-mesh, spin-polarised): 54 s on 4 vCPUs (AMD EPYC)."]}}